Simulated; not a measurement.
{"material": "amorphous As₃₀Te₅₉Se₁₁", "nominal_atomic_percent": {"As": 30.0, "Se": 11.0, "Te": 59.0}, "how_its_cells_were_made": "A learned potential (a NEP) cooled 6 melts of about 100 atoms (starting temperature 1200 K) at 0.7 K/ps, under 0.3 GPa, and another, PET-MAD, annealed them. VASP, in r²SCAN+rVV10 without spin, then relaxed each glass's atoms and volume at 0 K. The melts were cooled under a load, which was chosen to bring six trial glasses near their measured densities. So fast a quench leaves more disorder than a real glass has, and the composition may really crystallise or unmix.", "cells": 6, "density": {"method": "The volume that VASP's r²SCAN+rVV10 gave after the learned potential's quench.", "known_error": "It was about 4% under the measured density in 32 chalcogenide glasses and films.", "g_per_cm3": 5.35}, "thermal_conductivity": {"method": "Calculated by the harmonic theory of Allen and Feldman, in r²SCAN+rVV10 without spin, by our plane-wave PAW DFT code. That relaxed each cell's atoms again at its volume, to 0.003 eV/Å, and found its force constants by perturbation theory, at 300 eV and Γ. They were interpolated to 4×4×4 wavevectors, with the long-ranged forces of the Born charges. Those forces are left out in cells 2, 3, 4, 5 and 6, where the filled and empty levels at that k-point, which may be a defect's, lie within 0.5 eV, and the levels there are smeared by 0.05 eV. A mode's diffusivity sums its couplings to the others by the heat flux, and we gave that sum's delta function a Gaussian's standard deviation of 0.29 to 0.3 meV, which is four spacings of the lower half of the modes. The modes have Bose–Einstein statistics, and the structure is frozen at every temperature. Anharmonicity, the long free paths of sound waves, any electrons' heat and a film's interfaces are left out.", "known_error": "It usually reads low, and it failed its check on changes. For about 35 chalcogenide glasses and films at room temperature, it gave a median of about 0.75 of the measured value, and 0.6 to 1.15 for eight in ten. Most bulk selenides read about 0.7, as did Ge₂Sb₂Te₅, the best-measured film, while one laboratory's films and two Te-rich glasses mostly read high. It followed the changes among bulk Ge–Ga–Se glasses, but among like tellurides it did worse than assuming none. Other temperatures are unchecked, and many such glasses soften or crystallise below 600 K.", "numerical_tests": "In tests on about ten chalcogenide cells, another k-point moved the value at 300 K by up to 4%, and the recommended 500 eV by about 1% at most. Leaving out the Born charges' forces lowered it by 2 to 6%. VASP's force constants, with our own sum, gave 7% more in one cell. Twice the atoms moved GeSe₂'s by −1 ± 3%.", "cautions": ["Some of these results are doubtful; see the notes after them."], "at_300_k_w_per_m_k": 0.13, "its_standard_error_over_the_cells": 0.003, "by_cell_at_300_k_w_per_m_k": {"1": 0.117, "2": 0.133, "3": 0.132, "4": 0.136, "5": 0.134, "6": 0.131}, "thermal_diffusivity_at_300_k_mm2_per_s": 0.107, "by_temperature_w_per_m_k": {"100 K": 0.123, "150 K": 0.127, "200 K": 0.129, "250 K": 0.13, "300 K": 0.13, "400 K": 0.131, "500 K": 0.131, "600 K": 0.131}, "notes_on_the_results": {"cautions": ["In cells 1, 2 and 4, some interpolated modes away from Γ are imaginary, and are left out."]}}, "minimum_thermal_conductivity": {"method": "Cahill and Pohl's formula, for comparison, with the speeds of sound from Voigt's averages of VASP's r²SCAN+rVV10 elastic constants. For those a learned potential proposed how the ions follow a strain.", "known_error": "It reads high. For about 35 chalcogenides, the value at 300 K was a median 1.3 times the measured one, and 1.1 to 2.1 for eight in ten. Such cells' Young's moduli average about 14% under the measured ones, so the speeds are probably a little low.", "longitudinal_and_transverse_speeds_km_per_s": [2.16, 1.17], "at_300_k_w_per_m_k": 0.24, "at_high_temperature_w_per_m_k": 0.24}, "thermodynamics": {"method": "Our harmonic sums over the same r²SCAN+rVV10 modes of our DFT code, at constant volume.", "known_error": "They weren't checked against measurements. They leave out anharmonicity, expansion, the glass transition and the configurational entropy.", "heat_capacity_j_per_g_k": {"100 K": 0.186, "150 K": 0.209, "200 K": 0.219, "250 K": 0.224, "300 K": 0.227, "400 K": 0.23, "500 K": 0.232, "600 K": 0.232}, "vibrational_entropy_at_300_k_j_per_k_and_mole_of_atoms": 47.5, "zero_point_energy_mev_per_atom": 20.1}, "vibrations": {"method": "Our sums over the same harmonic r²SCAN+rVV10 modes and Allen–Feldman diffusivities of our DFT code, with the cells pooled. A participation ratio is 1 where all atoms share a mode's energy equally.", "known_error": "They weren't checked against measurements. In four cells of various glasses, VASP's wavenumbers agreed within about 5 cm⁻¹ (root mean square). So small a cell describes the lowest band poorly, and overstates a localised mode's participation ratio.", "columns": ["per cent of the modes", "their mean diffusivity in mm²/s", "per cent of the conductivity at 300 K", "their mean participation ratio at Γ", "per cent of the infrared intensity at Γ, by the Born charges of cell 1"], "by_wavenumber_per_cm": {"0 to 20": [3.8, 0.431, 15.6, 0.4, 0.8], "20 to 40": [12.1, 0.245, 28.4, 0.46, 3.6], "40 to 60": [15.1, 0.176, 25.3, 0.45, 6.5], "60 to 80": [14.3, 0.119, 16.2, 0.43, 7.9], "80 to 100": [10.6, 0.073, 7.3, 0.33, 6.6], "100 to 120": [6.2, 0.033, 1.9, 0.19, 9.6], "120 to 140": [4.2, 0.021, 0.8, 0.1, 9.4], "140 to 160": [5.4, 0.019, 1.0, 0.1, 9.6], "160 to 180": [7.4, 0.019, 1.3, 0.11, 10.1], "180 to 200": [8.2, 0.018, 1.3, 0.11, 15.4], "200 to 220": [5.9, 0.01, 0.5, 0.08, 8.0], "220 to 240": [4.4, 0.005, 0.2, 0.05, 8.8], "240 to 260": [2.1, 0.002, 0.0, 0.04, 3.8], "260 to 280": [0.4, 0.0, 0.0, 0.03, 0.0]}}, "run_times": ["r²SCAN+rVV10 relaxation, perturbation theory with a field and Allen–Feldman sums in our DFT code (100 atoms): 3,035 s on 16 vCPUs (AMD EPYC).", "r²SCAN+rVV10 relaxation, perturbation theory and Allen–Feldman sums in our DFT code, 5 runs (100 atoms): 2,751 to 3,257 s each on 16 vCPUs (AMD EPYC)."]}